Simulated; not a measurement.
{"formula": "Fe2Pd(P2O7)2", "space_group": "P2_1/c", "property": "orbital make-up of the electronic states", "method": {"name": "r²SCAN+U (U = 2.5 eV on Fe), with Löwdin's projections of the states", "program": "our DFT code", "known_error": "In our tests on eleven compounds of Cr to Ni, VASP's U, which acts on other orbitals than our DFT code's, gave the d states 1 to 9 points more of the valence edge, in one made the lowest empty state another band's, and moved the d states' centre up by up to 0.4 eV and the anion's p down by up to 0.6 in the five where those were compared, while another choice of orbitals often changes a share by 10 to 60% of itself."}, "notes": ["Our DFT code projects the states on free atoms' orbitals, made orthogonal by Löwdin's method, and our own script averages over energy, so counts and shares are approximate.", "A shell's centre is the mean energy of the middle 80% of its filled states, over all its element's atoms, and its marks are the means around their 10% and 90% points. Its count includes its share of the bonds, so a formally empty shell has one too.", "What a shell has below the lowest energy that is counted, as in the 2s bands of N, O and F, is left out, so its count can be short.", "Energies are from the valence-band top, and states are counted down to −12 eV. A shell may have gaps between its marks, so its centre is a mean and needn't be a level. Weight in a distant band can pull a mark far out, and the centre too.", "The U lowers the filled states of the shell that it acts on and raises the empty ones, so these figures depend on its size.", "The shares of the highest filled and the lowest empty state are means over any states that are degenerate with them. Those within 0.3 eV can differ, since a flatter band nearby can outweigh that state.", "The rest of the states lies in shells that aren't named, such as most elements' outer s, or in no orbital, as between the atoms. Most metals' empty p shells aren't projected on, so their neighbours' counts and shares take in part of that weight.", "The remaining notes are on the crystal's structure and ground state.", "In our tests on oxides, the gap in r²SCAN with a U missed measured ones by 0.5 eV on average, and was about as often too wide as too narrow.", "r²SCAN+U can choose the wrong magnetic order, or give one to a crystal that really has none."], "values": {"filled_shells": {"Fe 3d": {"electrons_per_atom": 5.6, "centre_eV": -6.61, "lower_mark_eV": -8.6, "upper_mark_eV": -2.8}, "Pd 4d": {"electrons_per_atom": 8.6, "centre_eV": -1.23, "lower_mark_eV": -5.4, "upper_mark_eV": -0.1}, "P 3p": {"electrons_per_atom": 1.1, "centre_eV": -6.29, "lower_mark_eV": -9.7, "upper_mark_eV": -2.9}, "O 2p": {"electrons_per_atom": 5.1, "centre_eV": -3.96, "lower_mark_eV": -8.1, "upper_mark_eV": -1.5}}, "shares_within_0.3_eV_of_the_valence_band_top_percent": {"Pd 4d": 69, "O 2p": 25, "Fe 3d": 1, "the rest": 5}, "shares_within_0.3_eV_of_the_conduction_band_bottom_percent": {"Fe 3d": 86, "O 2p": 9, "Pd 4d": 2, "P 3p": 1, "the rest": 2}, "shares_of_the_highest_filled_state_percent": {"Pd 4d": 68, "O 2p": 25, "Fe 3d": 1, "the rest": 6}, "shares_of_the_lowest_empty_state_percent": {"Fe 3d": 86, "O 2p": 7, "Pd 4d": 4, "P 3p": 1, "the rest": 2}}, "structure": {"cell": {"a": 6.672, "b": 5.213, "c": 17.014, "beta": 110.92}, "sites": [["Fe", "4e", 0.2193, 0.2529, 0.3792], ["Pd", "2a", 0, 0, 0], ["P", "4e", 0.1134, 0.2455, 0.6685], ["P", "4e", 0.4494, 0.2253, 0.5939], ["O", "4e", 0.0185, 0.525, 0.8796], ["O", "4e", 0.0337, -0.0052, 0.1222], ["O", "4e", 0.1347, 0.228, 0.2585], ["O", "4e", 0.2622, 0.21, 0.0106], ["O", "4e", 0.3507, 0.2209, 0.6669], ["O", "4e", 0.3782, 0.5747, 0.3824], ["O", "4e", 0.4744, 0.0441, 0.4114]], "relaxed_in": "r²SCAN+U (U = 2.5 eV on Fe)", "starting_structure": "a guess, made by putting other elements into another crystal's structure, and relaxing or resizing it with learned potentials"}, "ground_state": {"method": "r²SCAN+U", "program": "our DFT code", "energy_above_hull_meV_per_atom": 0, "magnetic_order": "antiferromagnetic"}, "run_times": {"this_property": ["Our DFT code, r²SCAN+U single point with density of states (84 atoms, 36 k-points, 216-point k-mesh for the density of states, spin-polarised): 41 min on 16 vCPUs (AMD EPYC)."]}}